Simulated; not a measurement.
{"formula": "Ti3VS8", "space_group": "R-3m", "property": "Bader charges", "method": {"name": "r²SCAN+rVV10, with Bader's analysis of the density", "program": "our DFT code", "known_error": "In our tests on over 100 crystals, our DFT code's and VASP's mean charges of an element differed by 0.01 e in the median, and by about 0.3 e at most, in perchlorates, where our DFT code's match a calculation with all the electrons."}, "notes": ["A Bader charge is not an oxidation state: in a salt it's usually smaller, and in an alloy it also counts how the atoms share the space.", "Our own script averages the atoms' charges, and gives any maximum of the density on a bond between two like atoms of a non-metal or metalloid to those atoms.", "Electrons between the atoms, as in an electride, count as an atom's unless the density has a maximum there.", "The remaining notes are on the crystal's structure and ground state.", "Without a U, r²SCAN+rVV10 can turn an insulating sulfide or selenide with moments into a metal, as r²SCAN did GaV₄S₈ in our tests, though most such metals had no gap in HSE06 either.", "r²SCAN+rVV10 can give a metal moments that are too large, or that the real one lacks, and can choose the wrong order."], "caution": "The crystal's structure or ground state is in some doubt; see the notes after the results.", "structure": {"cell": {"a": 6.733, "c": 17.822}, "sites": [["Ti", "9d", 0.5, 0, 0.5], ["V", "3b", 0, 0, 0.5], ["S", "6c", 0, 0, 0.2468], ["S", "18h", 0.1645, 0.8355, 0.5793]], "relaxed_in": "r²SCAN+rVV10", "starting_structure": "a calculated one from the Alexandria database"}, "values": {"mean_charges_e": {"Ti": 1.84, "V": 1.62, "S": -0.89}, "mean_basin_volumes_Å3": {"Ti": 8.6, "V": 8.8, "S": 24.8}}, "ground_state": {"method": "r²SCAN+rVV10", "program": "our DFT code", "energy_above_hull_meV_per_atom": 36, "magnetic_order": "antiferromagnetic", "kind_of_order_is_decided_in_this_method": false}, "notes_on_the_results": {"notes": ["The remaining notes are on the crystal's structure and ground state.", "The crystal's relaxation began in space group C2/m with 12 atoms in the primitive cell, and ended within 0.03 Å of the higher symmetry of space group R-3m.", "The magnetic order is undecided, since the lowest states are too close to rank with confidence."]}, "run_times": {"this_property": ["Our DFT code, r²SCAN+rVV10 single point with Bader charges (24 atoms, 192 k-points, spin-polarised): 1.7 min on 16 vCPUs (AMD EPYC)."]}}